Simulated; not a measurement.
{"material": "amorphous Hf₀.₉P₀.₁O₂.₀₅ on 3C-SiC", "family": "amorphous insulators on silicon, germanium and other cubic channels", "design": {"channel": "3C-SiC", "host": "Hf", "guest": "P", "share": 0.1, "nitrogen": 0}, "what": "one cell of amorphous Hf₀.₉P₀.₁O₂.₀₅", "formula": "Hf32O74P4", "method": "Quenched from the melt with the learned potential PET-MAD, which also gave the vibrations, and relaxed with its cell in r²SCAN (our DFT code). The gap with vibrations is from one snapshot, so its difference from the gap at rest is noisy. A gap is at Γ. It passes over one filled level for every 20 anions, and up to as many empty ones that are spread over fewer than ten atoms. The optical permittivity is from r²SCAN in VASP.", "check_against_measurements": {"summary": "This method failed its check, against internal photoemission from one group on 12 channels and photoemission from seven groups on silicon. Between channels, a change in the insulator's conduction edge over the channel's valence edge was 0.68 eV off (root mean square), where 0.5 was allowed and predicting no change gives 0.70. A change of insulator was 0.69 eV off for electrons, against 0.64, and 0.87 for holes, against 0.92. Without silica, both were about twice as far off as predicting no change. Against internal photoemission, the conduction edges of insulators other than silica lay 0.5 eV too low on silicon, on average, and 0.5 eV too high on germanium. Barriers for holes were 0.7 eV too high on average, and Al₂O₃'s and HfO₂'s on silicon 0.9 to 2.3 eV too high. Nine of the alloy channels weren't compared, SiGe among them. The channel's gap, which the barrier for electrons subtracts, is unchecked, as are the density, the permittivity and the bonds.", "properties": {}}, "caveats": ["By our own rule, a cell is partly crystallised if its cations' strongest Bragg peak is over half a perfect crystal's. Glassy ones have 0.15 to 0.4 of it, and some lie between.", "The hybrid's gaps of these glasses can miss those of real films by about 2 eV either way. Silica's is 9.9 eV against a measured 8.9 (Afanas'ev and Stesmans, 2000)."], "quench_ps": 13.8, "partly_crystallised": false, "density_g_cm3": 7.637, "optical_permittivity_zz": 3.669, "gap_ev": {"r2scan": 4.566, "hse06": 5.651, "dielectric_dependent_pbe0": 6.625, "dielectric_dependent_pbe0_with_vibrations": 6.294}, "cations": {"Hf": {"anions_around": 6.094, "median_bond_angstrom": 2.097}, "P": {"anions_around": 4.0, "median_bond_angstrom": 1.539}}, "largest_force_left_ev_angstrom": 0.033, "structure_from_learned_potential": {"lattice_angstrom": [[11.526, 0.0, 0.0], [0.0, 11.526, 0.0], [0.0, 0.0, 11.526]], "sites_fractional": [["Hf", 0.2864, 0.6302, 0.5711], ["O", 0.2285, 0.3455, 0.5694], ["O", 0.7461, 0.9425, 0.3701], ["P", 0.7216, 0.5719, 0.9355], ["O", 0.3786, 0.1551, 0.6336], ["P", 0.8021, 0.0525, 0.6149], ["O", 0.282, 0.1022, 0.8889], ["O", 0.4246, 0.9938, 0.5023], ["O", 0.616, 0.5774, 0.6014], ["O", 0.4742, 0.6507, 0.1102], ["O", 0.9871, 0.851, 0.4323], ["O", 0.9715, 0.3869, 0.8156], ["O", 0.7469, 0.8662, 0.1486], ["Hf", 0.3174, 0.5256, 0.8731], ["O", 0.9429, 0.6864, 0.7663], ["Hf", 0.5699, 0.7065, 0.7228], ["O", 0.1108, 0.7045, 0.5517], ["P", 0.6526, 0.4529, 0.5828], ["O", 0.3367, 0.8481, 0.845], ["O", 0.3739, 0.0653, 0.2592], ["Hf", 0.251, 0.5782, 0.1543], ["O", 0.2578, 0.9764, 0.6443], ["O", 0.9774, 0.0931, 0.9425], ["O", 0.8926, 0.6353, 0.5629], ["O", 0.2206, 0.7319, 0.218], ["Hf", 0.9448, 0.6435, 0.1753], ["O", 0.2084, 0.5723, 0.4169], ["Hf", 0.2019, 0.1102, 0.2996], ["O", 0.5764, 0.3474, 0.2225], ["Hf", 0.2748, 0.406, 0.401], ["O", 0.5483, 0.7845, 0.3438], ["O", 0.4529, 0.6294, 0.8492], ["O", 0.2766, 0.6476, 0.9971], ["Hf", 0.9492, 0.2024, 0.8171], ["Hf", 0.9992, 0.4572, 0.9878], ["O", 0.9005, 0.1214, 0.6733], ["Hf", 0.2164, 0.9578, 0.8175], ["Hf", 0.9846, 0.3604, 0.2544], ["O", 0.4229, 0.7173, 0.6283], ["O", 0.0964, 0.3952, 0.382], ["O", 0.9889, 0.2993, 0.0725], ["O", 0.3867, 0.4163, 0.0043], ["Hf", 0.7488, 0.1057, 0.3255], ["O", 0.5697, 0.3673, 0.6418], ["O", 0.2386, 0.104, 0.4715], ["Hf", 0.4778, 0.0167, 0.1257], ["Hf", 0.6307, 0.7342, 0.2073], ["O", 0.8733, 0.481, 0.1542], ["O", 0.2789, 0.2699, 0.2738], ["O", 0.7734, 0.1195, 0.5023], ["Hf", 0.3713, 0.2412, 0.9251], ["Hf", 0.4022, 0.3272, 0.614], ["O", 0.096, 0.4951, 0.1532], ["Hf", 0.6526, 0.1381, 0.8441], ["O", 0.0619, 0.8705, 0.7462], ["O", 0.1114, 0.2181, 0.7579], ["Hf", 0.7328, 0.4301, 0.2964], ["O", 0.03, 0.6536, 0.3231], ["O", 0.3094, 0.7775, 0.457], ["O", 0.3836, 0.4903, 0.5286], ["O", 0.8889, 0.4643, 0.3751], ["Hf", 0.9908, 0.1264, 0.1086], ["Hf", 0.0203, 0.5442, 0.4641], ["O", 0.8376, 0.5074, 0.9145], ["O", 0.7825, 0.2341, 0.8698], ["O", 0.8092, 0.7058, 0.2678], ["O", 0.3432, 0.9079, 0.0754], ["O", 0.9994, 0.8225, 0.1577], ["Hf", 0.151, 0.7762, 0.3838], ["Hf", 0.7009, 0.8744, 0.984], ["O", 0.6591, 0.4246, 0.4524], ["O", 0.6402, 0.5579, 0.2245], ["O", 0.1487, 0.0607, 0.1268], ["O", 0.048, 0.1959, 0.2722], ["O", 0.5785, 0.8107, 0.8717], ["Hf", 0.145, 0.3797, 0.7273], ["O", 0.5461, 0.8516, 0.0899], ["Hf", 0.4535, 0.2309, 0.2758], ["Hf", 0.5109, 0.4807, 0.1217], ["O", 0.8429, 0.9271, 0.6043], ["Hf", 0.1759, 0.8847, 0.1283], ["O", 0.4392, 0.182, 0.0771], ["Hf", 0.9909, 0.7926, 0.8964], ["O", 0.5112, 0.2256, 0.8367], ["O", 0.1558, 0.4461, 0.9112], ["O", 0.7334, 0.6787, 0.0164], ["O", 0.9993, 0.6419, 0.0027], ["Hf", 0.4804, 0.829, 0.4945], ["O", 0.3641, 0.4813, 0.2428], ["O", 0.6252, 0.0363, 0.9826], ["Hf", 0.8742, 0.8721, 0.2881], ["O", 0.6079, 0.8264, 0.6092], ["O", 0.8505, 0.8821, 0.9058], ["O", 0.7714, 0.4284, 0.6382], ["O", 0.6941, 0.0581, 0.6956], ["O", 0.3287, 0.3594, 0.7823], ["O", 0.6309, 0.4892, 0.9845], ["O", 0.7018, 0.6102, 0.8083], ["Hf", 0.8884, 0.5281, 0.7168], ["O", 0.2335, 0.5597, 0.7226], ["O", 0.8766, 0.0444, 0.2151], ["Hf", 0.9661, 0.7943, 0.6085], ["O", 0.4282, 0.2899, 0.4357], ["O", 0.0276, 0.4676, 0.6245], ["O", 0.8156, 0.2727, 0.2749], ["P", 0.3235, 0.0571, 0.5628], ["O", 0.1687, 0.933, 0.3047], ["O", 0.1286, 0.8814, 0.9597], ["Hf", 0.428, 0.7689, 0.9703], ["O", 0.5904, 0.1049, 0.2532]]}, "structure_after_r2scan": {"lattice_angstrom": [[11.576, -0.038, 0.26], [-0.038, 11.575, 0.129], [0.26, 0.129, 11.398]], "sites_fractional": [["Hf", 0.2892, 0.6284, 0.5656], ["O", 0.2305, 0.3446, 0.5732], ["O", 0.7432, 0.9365, 0.3727], ["P", 0.7167, 0.5759, 0.9319], ["O", 0.3778, 0.1557, 0.631], ["P", 0.8043, 0.0499, 0.621], ["O", 0.2814, 0.1023, 0.8875], ["O", 0.4296, 0.0021, 0.492], ["O", 0.6213, 0.5828, 0.5976], ["O", 0.4398, 0.6381, 0.1061], ["O", 0.9874, 0.853, 0.4349], ["O", 0.9661, 0.3858, 0.8216], ["O", 0.7522, 0.8659, 0.1455], ["Hf", 0.3136, 0.5251, 0.8738], ["O", 0.9479, 0.684, 0.7699], ["Hf", 0.5693, 0.7082, 0.7186], ["O", 0.1137, 0.7051, 0.5532], ["P", 0.6572, 0.4588, 0.579], ["O", 0.3393, 0.8503, 0.8435], ["O", 0.3729, 0.0611, 0.2578], ["Hf", 0.2586, 0.5856, 0.1563], ["O", 0.2647, 0.9721, 0.6398], ["O", 0.9671, 0.0967, 0.9501], ["O", 0.8945, 0.6363, 0.5663], ["O", 0.2226, 0.7376, 0.2163], ["Hf", 0.9538, 0.639, 0.1833], ["O", 0.2093, 0.5697, 0.4147], ["Hf", 0.2015, 0.1108, 0.2998], ["O", 0.5783, 0.3453, 0.217], ["Hf", 0.2753, 0.402, 0.4007], ["O", 0.5518, 0.7784, 0.3489], ["O", 0.4504, 0.6302, 0.8457], ["O", 0.2623, 0.6487, 0.9903], ["Hf", 0.9431, 0.2029, 0.819], ["Hf", 0.9926, 0.4593, 0.9893], ["O", 0.8998, 0.1222, 0.6746], ["Hf", 0.2208, 0.9593, 0.8156], ["Hf", 0.9892, 0.3593, 0.2594], ["O", 0.4252, 0.7129, 0.6225], ["O", 0.097, 0.3922, 0.3863], ["O", 0.9955, 0.3028, 0.0791], ["O", 0.3823, 0.4138, 0.0041], ["Hf", 0.7476, 0.1005, 0.3294], ["O", 0.5694, 0.3734, 0.6373], ["O", 0.2401, 0.1063, 0.4714], ["Hf", 0.4803, 0.0101, 0.1256], ["Hf", 0.6416, 0.7335, 0.2126], ["O", 0.87, 0.4802, 0.1509], ["O", 0.2839, 0.266, 0.2734], ["O", 0.7756, 0.1129, 0.5053], ["Hf", 0.369, 0.2403, 0.9267], ["Hf", 0.4039, 0.3282, 0.6138], ["O", 0.0934, 0.5027, 0.1591], ["Hf", 0.6461, 0.1403, 0.8478], ["O", 0.0667, 0.87, 0.745], ["O", 0.1069, 0.2187, 0.7616], ["Hf", 0.7353, 0.4309, 0.2834], ["O", 0.0328, 0.6618, 0.3307], ["O", 0.3122, 0.7796, 0.4528], ["O", 0.3845, 0.4889, 0.5227], ["O", 0.8936, 0.4719, 0.3668], ["Hf", 0.9944, 0.1306, 0.1131], ["Hf", 0.0213, 0.5423, 0.4642], ["O", 0.8326, 0.5116, 0.9158], ["O", 0.7749, 0.2346, 0.8719], ["O", 0.8107, 0.7028, 0.2712], ["O", 0.3465, 0.9084, 0.0711], ["O", 0.0027, 0.8197, 0.1594], ["Hf", 0.1546, 0.7799, 0.3853], ["Hf", 0.7007, 0.87, 0.9812], ["O", 0.668, 0.4339, 0.4471], ["O", 0.6334, 0.5581, 0.2152], ["O", 0.1508, 0.065, 0.1243], ["O", 0.0488, 0.1951, 0.2783], ["O", 0.5781, 0.8092, 0.8705], ["Hf", 0.1433, 0.381, 0.7307], ["O", 0.5461, 0.8377, 0.0961], ["Hf", 0.4578, 0.2237, 0.2755], ["Hf", 0.5046, 0.4778, 0.1215], ["O", 0.846, 0.9258, 0.6137], ["Hf", 0.1765, 0.8894, 0.1256], ["O", 0.4446, 0.1763, 0.073], ["Hf", 0.9936, 0.7925, 0.8969], ["O", 0.5067, 0.2267, 0.8286], ["O", 0.1505, 0.4465, 0.9115], ["O", 0.7227, 0.6799, 0.0138], ["O", 0.9947, 0.642, 0.0052], ["Hf", 0.4793, 0.8342, 0.4945], ["O", 0.3607, 0.4759, 0.2451], ["O", 0.6211, 0.0297, 0.9841], ["Hf", 0.877, 0.8693, 0.2926], ["O", 0.6026, 0.8364, 0.6088], ["O", 0.852, 0.8783, 0.9007], ["O", 0.7722, 0.4326, 0.6366], ["O", 0.695, 0.0547, 0.7052], ["O", 0.3254, 0.3588, 0.7837], ["O", 0.6227, 0.4924, 0.9775], ["O", 0.7056, 0.6163, 0.8026], ["Hf", 0.8856, 0.5296, 0.7203], ["O", 0.2361, 0.5585, 0.7212], ["O", 0.8815, 0.0422, 0.2227], ["Hf", 0.9694, 0.7929, 0.6126], ["O", 0.43, 0.2886, 0.4336], ["O", 0.0286, 0.4691, 0.6279], ["O", 0.8152, 0.2721, 0.2781], ["P", 0.3274, 0.0601, 0.5581], ["O", 0.1676, 0.9358, 0.3034], ["O", 0.1268, 0.886, 0.9591], ["Hf", 0.4261, 0.7671, 0.9679], ["O", 0.5922, 0.1, 0.2555]]}, "run_times": ["r²SCAN and HSE06 on the channel's crystal in our DFT code (8 atoms): 9 s on 16 vCPUs (AMD EPYC).", "melt, quench and vibrations of the glass with PET-MAD, 6 runs (110 atoms): 2,249 to 2,726 s each on 4 vCPUs (AMD EPYC).", "r²SCAN relaxation of the glass in our DFT code, 6 runs (110 atoms): 255 to 842 s each on 16 vCPUs (AMD EPYC).", "levels of the glass in our DFT code, once with HSE06 and twice with dielectric-dependent PBE0, 6 runs (110 atoms): 584 to 987 s each on 16 vCPUs (AMD EPYC, Intel Xeon).", "melt and quench of the insulator on the channel with PET-MAD, 10 runs (226 atoms): 1,140 to 4,640 s each on 16 vCPUs (AMD EPYC).", "r²SCAN relaxation of the stack in our DFT code, 10 runs (226 atoms): 101 to 424 s each on 16 vCPUs (AMD EPYC, Intel Xeon)."]}